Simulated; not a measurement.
{"material": "Na(110) on CoSi₂(110) (fluorite structure)", "family": "metal films on silicides and a germanide", "design": {"metal": "Na(110)", "substrate": "CoSi2(110)"}, "interface": "Na(110) on CoSi₂(110) (fluorite structure)", "metal_structure": "bcc", "model": "A clean film on a clean face, at 0 K. It is strained to a common cell with at least six of its atoms to a layer, and never to a smaller one or a multiple of that, even where the two lattices match, so it usually meets the face at many different sites. The work of adhesion is the work to part them, or twice the metal's surface energy if that is less. The contact angle follows from it by the Young–Dupré equation.", "method": "r²SCAN+rVV10 with PAW at 450 eV, in the DFT code. The learned potential PET-MAD searched for the face's reconstruction and the film's placing, and DFT relaxed the lowest that it found, with the ceramic's lower half held and the film's outer layers rigid. There is no dipole correction. Each material's crystal and surface energy, and an insulator's band edges, were calculated once beforehand, and aren't among this design's timed runs.", "check_against_measurements": {"summary": "No measurement of wetting was found for these crystals, so the values are unchecked. On insulating oxides and halides, the same method's changes were 0.73 J/m² off, against 0.84 for predicting none.", "properties": {}}, "known_limit": "The work to part is the strained film's, while the metal's surface energy is the unstrained one. The contact angle, the cap on the work of adhesion and any interface energy therefore mix the two, and may be biased where the strain changes the film's area by over 5%, as it does in this cell. The size of that bias wasn't calculated.", "caution": "Some of these results are doubtful; see the notes after them.", "work_of_adhesion_J_per_m2": 0.53, "work_to_part_J_per_m2": 1.56, "work_to_part_before_sides_relax_J_per_m2": 1.66, "work_to_part_by_PET_MAD_J_per_m2": 1.3, "given_back_as_sides_relax_J_per_m2": {"film": 0.1, "ceramic": 0.01}, "contact_angle_degrees": 0, "metal_surface_energy_J_per_m2": 0.26, "ceramic_surface_energy_mean_of_both_faces_J_per_m2": 2.19, "first_layer_above_highest_ceramic_atom_angstrom": 2.16, "first_layer_to_nearest_ceramic_atom": {"Na–Si": {"least_angstrom": 2.95, "mean_angstrom": 2.98, "film_atoms": 9, "film_atoms_near_the_least": 9, "near_means_within_angstrom": 0.35}, "Na–Co": {"least_angstrom": 3.1, "mean_angstrom": 3.13, "film_atoms": 9, "film_atoms_near_the_least": 9, "near_means_within_angstrom": 0.35}}, "in_the_top_angstrom_of_a_cell_of_the_bare_face": "1 Co and 2 Si", "area_angstrom2": 119.5, "film_principal_strains": [0.0296, 0.0296], "angle_as_laid_between_film_shortest_in_plane_bond_and_face_shortest_repeat_degrees": 38.9, "k_mesh": [3, 3, 1], "crystals": ["CoSi₂ is indexed in Fm-3m, with a = 5.308 Å, as DFT relaxed it. It started from the Crystallography Open Database's entry 1008148, which PET-MAD relaxed first."], "structure_relaxed_by_PET_MAD": {"cell_angstrom": [[3.753, 10.615, 0.0], [-11.259, 0.0, 0.0], [0.0, 0.0, 29.946]], "elements": ["Si", "Si", "Si", "Si", "Si", "Si", "Si", "Si", "Si", "Si", "Si", "Si", "Co", "Co", "Co", "Co", "Co", "Co", "Si", "Si", "Si", "Si", "Si", "Si", "Si", "Si", "Si", "Si", "Si", "Si", "Co", "Co", "Co", "Co", "Co", "Co", "Si", "Si", "Si", "Si", "Si", "Si", "Si", "Si", "Si", "Si", "Si", "Si", "Co", "Co", "Co", "Co", "Co", "Co", "Si", "Si", "Si", "Si", "Si", "Si", "Si", "Si", "Si", "Si", "Si", "Si", "Co", "Co", "Co", "Co", "Co", "Co", "Si", "Si", "Si", "Si", "Si", "Si", "Si", "Si", "Si", "Si", "Si", "Si", "Co", "Co", "Co", "Co", "Co", "Co", "Na", "Na", "Na", "Na", "Na", "Na", "Na", "Na", "Na", "Na", "Na", "Na", "Na", "Na", "Na", "Na", "Na", "Na", "Na", "Na", "Na", "Na", "Na", "Na", "Na", "Na", "Na", "Na", "Na", "Na", "Na", "Na", "Na", "Na", "Na", "Na"], "positions_angstrom": [[-5.623, 3.995, 5.572], [-5.623, 9.302, 5.572], [-1.87, 3.995, 5.572], [-1.87, 9.302, 5.572], [-9.376, 3.995, 5.572], [1.883, 9.302, 5.572], [-5.623, 1.321, 5.571], [-5.623, 6.629, 5.571], [-1.87, 1.321, 5.571], [-1.87, 6.629, 5.571], [-9.376, 1.321, 5.571], [1.883, 6.629, 5.571], [-7.499, 0.004, 5.5], [-7.499, 5.311, 5.5], [-3.746, 0.004, 5.5], [-3.746, 5.311, 5.5], [-11.252, 0.004, 5.5], [0.007, 5.311, 5.5], [-7.502, 1.316, 7.375], [-7.502, 6.624, 7.375], [-3.749, 1.316, 7.375], [-3.749, 6.624, 7.375], [0.004, 1.316, 7.375], [0.004, 6.624, 7.375], [-7.502, 3.996, 7.374], [-7.502, 9.303, 7.374], [-3.749, 3.996, 7.374], [-3.749, 9.303, 7.374], [0.004, 3.996, 7.374], [0.004, 9.303, 7.374], [-5.626, 2.656, 7.408], [-5.626, 7.964, 7.408], [-1.873, 2.656, 7.408], [-1.873, 7.964, 7.408], [-9.379, 2.656, 7.408], [1.88, 7.964, 7.408], [-5.63, 3.981, 9.267], [-5.63, 9.288, 9.267], [-1.876, 3.981, 9.267], [-1.876, 9.288, 9.267], [-9.383, 3.981, 9.267], [1.877, 9.288, 9.267], [-5.63, 1.327, 9.267], [-5.63, 6.635, 9.267], [-1.876, 1.327, 9.267], [-1.876, 6.635, 9.267], [-9.383, 1.327, 9.267], [1.877, 6.635, 9.267], [-7.506, 0.0, 9.267], [-7.506, 5.308, 9.267], [-3.753, 0.0, 9.267], [-3.753, 5.308, 9.267], [0.0, 0.0, 9.267], [-0.0, 5.308, 9.267], [-7.502, 1.297, 11.195], [-7.5, 6.635, 11.159], [-3.749, 1.298, 11.192], [-3.75, 6.636, 11.157], [0.004, 1.297, 11.194], [0.005, 6.637, 11.155], [-7.502, 3.976, 11.155], [-7.503, 9.312, 11.191], [-3.751, 3.977, 11.156], [-3.75, 9.314, 11.193], [0.005, 3.974, 11.152], [0.004, 9.313, 11.19], [-5.628, 2.633, 11.127], [-5.628, 7.979, 11.129], [-1.875, 2.633, 11.126], [-1.876, 7.981, 11.127], [-9.381, 2.631, 11.129], [1.878, 7.978, 11.125], [-5.627, 4.016, 12.959], [-5.628, 9.281, 13.01], [-1.872, 4.021, 12.949], [-1.867, 9.285, 13.007], [-9.378, 4.021, 12.952], [1.882, 9.274, 13.01], [-5.623, 1.33, 13.002], [-5.623, 6.597, 12.96], [-1.874, 1.328, 12.999], [-1.869, 6.593, 12.947], [-9.38, 1.323, 13.004], [1.885, 6.597, 12.952], [-7.502, -0.005, 13.099], [-7.501, 5.303, 13.001], [-3.748, -0.005, 13.094], [-3.749, 5.305, 12.999], [-11.259, -0.006, 13.096], [0.006, 5.304, 12.994], [-3.784, 13.543, 15.01], [-5.668, 10.581, 15.7], [-3.733, 18.232, 15.051], [-7.49, 18.249, 15.02], [-7.518, 13.565, 14.995], [-9.39, 10.597, 15.668], [-11.251, 13.599, 15.016], [-13.075, 10.663, 15.688], [-14.962, 7.712, 14.993], [-2.368, 14.445, 18.451], [-3.678, 10.902, 18.702], [-4.966, 7.397, 18.53], [-5.435, 16.615, 18.331], [-6.636, 13.054, 18.574], [-7.889, 9.518, 18.665], [-9.491, 15.636, 18.267], [-10.783, 12.089, 18.63], [-12.017, 8.552, 18.587], [-4.524, 13.774, 21.47], [-5.775, 10.236, 21.47], [-3.273, 17.313, 21.47], [-7.443, 16.133, 21.47], [-8.694, 12.595, 21.47], [-9.945, 9.056, 21.47], [-11.613, 14.954, 21.47], [-12.864, 11.415, 21.47], [-14.115, 7.877, 21.47], [-2.439, 14.364, 24.446], [-3.69, 10.825, 24.446], [-4.941, 7.287, 24.446], [-5.358, 16.723, 24.446], [-6.609, 13.184, 24.446], [-7.86, 9.646, 24.446], [-9.528, 15.543, 24.446], [-10.779, 12.005, 24.446], [-12.03, 8.466, 24.446]]}, "structure_relaxed_by_DFT": {"cell_angstrom": [[3.753, 10.615, 0.0], [-11.259, 0.0, 0.0], [0.0, 0.0, 29.946]], "elements": ["Si", "Si", "Si", "Si", "Si", "Si", "Si", "Si", "Si", "Si", "Si", "Si", "Co", "Co", "Co", "Co", "Co", "Co", "Si", "Si", "Si", "Si", "Si", "Si", "Si", "Si", "Si", "Si", "Si", "Si", "Co", "Co", "Co", "Co", "Co", "Co", "Si", "Si", "Si", "Si", "Si", "Si", "Si", "Si", "Si", "Si", "Si", "Si", "Co", "Co", "Co", "Co", "Co", "Co", "Si", "Si", "Si", "Si", "Si", "Si", "Si", "Si", "Si", "Si", "Si", "Si", "Co", "Co", "Co", "Co", "Co", "Co", "Si", "Si", "Si", "Si", "Si", "Si", "Si", "Si", "Si", "Si", "Si", "Si", "Co", "Co", "Co", "Co", "Co", "Co", "Na", "Na", "Na", "Na", "Na", "Na", "Na", "Na", "Na", "Na", "Na", "Na", "Na", "Na", "Na", "Na", "Na", "Na", "Na", "Na", "Na", "Na", "Na", "Na", "Na", "Na", "Na", "Na", "Na", "Na", "Na", "Na", "Na", "Na", "Na", "Na"], "positions_angstrom": [[-5.623, 3.995, 5.572], [-5.623, 9.302, 5.572], [-1.87, 3.995, 5.572], [-1.87, 9.302, 5.572], [-9.376, 3.995, 5.572], [1.883, 9.302, 5.572], [-5.623, 1.321, 5.571], [-5.623, 6.629, 5.571], [-1.87, 1.321, 5.571], [-1.87, 6.629, 5.571], [-9.376, 1.321, 5.571], [1.883, 6.629, 5.571], [-7.499, 0.004, 5.5], [-7.499, 5.311, 5.5], [-3.746, 0.004, 5.5], [-3.746, 5.311, 5.5], [-11.252, 0.004, 5.5], [0.007, 5.311, 5.5], [-7.502, 1.316, 7.375], [-7.502, 6.624, 7.375], [-3.749, 1.316, 7.375], [-3.749, 6.624, 7.375], [0.004, 1.316, 7.375], [0.004, 6.624, 7.375], [-7.502, 3.996, 7.374], [-7.502, 9.303, 7.374], [-3.749, 3.996, 7.374], [-3.749, 9.303, 7.374], [0.004, 3.996, 7.374], [0.004, 9.303, 7.374], [-5.626, 2.656, 7.408], [-5.626, 7.964, 7.408], [-1.873, 2.656, 7.408], [-1.873, 7.964, 7.408], [-9.379, 2.656, 7.408], [1.88, 7.964, 7.408], [-5.63, 3.981, 9.267], [-5.63, 9.288, 9.267], [-1.876, 3.981, 9.267], [-1.876, 9.288, 9.267], [-9.383, 3.981, 9.267], [1.877, 9.288, 9.267], [-5.63, 1.327, 9.267], [-5.63, 6.635, 9.267], [-1.876, 1.327, 9.267], [-1.876, 6.635, 9.267], [-9.383, 1.327, 9.267], [1.877, 6.635, 9.267], [-7.506, 0.0, 9.267], [-7.506, 5.308, 9.267], [-3.753, 0.0, 9.267], [-3.753, 5.308, 9.267], [0.0, 0.0, 9.267], [0.0, 5.308, 9.267], [-7.507, 1.309, 11.171], [-7.505, 6.636, 11.14], [-3.754, 1.31, 11.169], [-3.754, 6.638, 11.14], [-0.001, 1.31, 11.17], [0.001, 6.637, 11.139], [-7.506, 3.979, 11.14], [-7.505, 9.307, 11.169], [-3.754, 3.98, 11.14], [-3.752, 9.308, 11.17], [0.001, 3.978, 11.139], [0.002, 9.306, 11.168], [-5.63, 2.644, 11.125], [-5.629, 7.974, 11.125], [-1.878, 2.645, 11.124], [-1.876, 7.974, 11.125], [-9.383, 2.642, 11.125], [1.878, 7.972, 11.125], [-5.63, 4.002, 12.954], [-5.63, 9.272, 12.993], [-1.877, 4.006, 12.947], [-1.872, 9.276, 12.991], [-9.381, 4.005, 12.947], [1.879, 9.269, 12.989], [-5.628, 1.348, 12.992], [-5.627, 6.614, 12.952], [-1.878, 1.347, 12.99], [-1.873, 6.609, 12.946], [-9.383, 1.342, 12.995], [1.882, 6.611, 12.95], [-7.504, 0.0, 13.082], [-7.504, 5.307, 13.01], [-3.75, 0.001, 13.076], [-3.752, 5.31, 13.01], [-11.261, 0.001, 13.078], [0.002, 5.308, 13.007], [-3.787, 13.54, 15.048], [-5.664, 10.588, 15.656], [-3.736, 18.259, 15.064], [-7.495, 18.267, 15.035], [-7.524, 13.566, 15.026], [-9.397, 10.61, 15.622], [-11.264, 13.599, 15.059], [-13.09, 10.656, 15.641], [-14.976, 7.709, 15.023], [-2.369, 14.406, 18.431], [-3.675, 10.914, 18.66], [-4.951, 7.403, 18.495], [-5.436, 16.633, 18.281], [-6.648, 13.057, 18.545], [-7.888, 9.529, 18.628], [-9.494, 15.604, 18.206], [-10.778, 12.081, 18.599], [-12.013, 8.548, 18.564], [-4.523, 13.775, 21.471], [-5.774, 10.237, 21.471], [-3.272, 17.314, 21.471], [-7.442, 16.134, 21.471], [-8.693, 12.596, 21.471], [-9.944, 9.057, 21.471], [-11.612, 14.955, 21.471], [-12.863, 11.416, 21.471], [-14.114, 7.878, 21.471], [-2.438, 14.365, 24.447], [-3.689, 10.826, 24.447], [-4.94, 7.288, 24.447], [-5.357, 16.724, 24.447], [-6.608, 13.185, 24.447], [-7.859, 9.647, 24.447], [-9.527, 15.544, 24.447], [-10.778, 12.006, 24.447], [-12.029, 8.467, 24.447]]}, "work_of_adhesion_is_capped": "The calculated work to part is larger than the metal's own work of cohesion, so the work of adhesion is the latter. The work to part is the interface's, and a margin of under about 0.1 J/m² doesn't settle which would break first.", "notes_on_the_results": {"warnings": ["The first layer's atoms have moved sideways against one another by 1.2 Å in rms, so that layer has turned or rearranged under the rest of the film, and the results are for that structure. In PET-MAD this placing takes 1.30 J/m² to part, against a median of 1.30 for all 16."]}, "run_times": ["search of a film's placings with PET-MAD (126 atoms): 173 s on 16 vCPUs (AMD EPYC).", "r²SCAN+rVV10 relaxation of a slab, 5 runs (36 to 126 atoms): 20 to 228 s each on 16 vCPUs (AMD EPYC)."]}